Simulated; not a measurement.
{"material": "amorphous SiO₂/largely crystalline HfO₂ with an oxide layer of 75% Ti and 25% Sr", "family": "dipole layers between amorphous silica and largely crystalline hafnia", "design": {"dopant": "Ti", "codopant": "Sr", "share": 25}, "added_cations_1e14_per_cm2": {"Sr": 1.81, "Ti": 5.44}, "method": "Learned potentials made this structure. NEP89 quenched the two films, and PET-MAD relaxed them, and then, with every mass set to 25 u, melted the middle of the stack at 5000 K, held it at 3200 K for 4.5 ps, cooled it to 1400 K in 9 ps and then to 100 K, and relaxed it. r²SCAN at 500 eV (PAW, Γ point, dipole correction) then relaxed it for up to 12 steps, towards 0.12 eV/Å. Atoms tagged 0 stayed where the potentials put them, and those tagged 2 moved as one body. The undoped stacks' and crystalline oxides' values were calculated beforehand in the DFT code, with the same PAW files. A threshold shift is the vacuum step of a blank, which is the same stack with a layer of HfO₂, less this stack's.", "check_against_measurements": "This method missed its check: for six elements, differences between mean shifts were 0.32 V off, where 0.25 was allowed and predicting no change gives 0.44. That supports a large change's direction, and not its size. The other quantities are unchecked. Measured with Sr alone, in other stacks: the most negative of five caps of unknown dose (Kirsch et al., Applied Physics Letters, 2008), whose shifts were 0.25 to 0.6 V in size (Sivasubramani et al., VLSI Symposium 2007). Measured with Ti alone, in other stacks: about +0.25 V for 1 nm of its oxide (Maeng et al., Applied Physics Letters 96, 082905, 2010).", "limits": "There is no silicon channel, gate metal or fixed charge, and the layer was put at the interface by hand. The potentials have no explicit long-range electrostatics. PET-MAD's energies favour large dipoles more than r²SCAN's do, so it probably exaggerates differences between layers. The slab's free faces can set its gap. The melt's height is fixed by an assumed volume for each oxide, which the added thickness mostly repeats.", "note": "This is one small glass. Its step scatters from glass to glass by 0.6 to 1.2 V, depending on the layer, so only the mean of many is a prediction. A state's shares are as the DFT code divides it among the atoms, and another division would give other shares.", "zero_of_the_shifts": "The blank only adds HfO₂ to HfO₂, which should shift nothing, yet its vacuum step lies 0.26 ± 0.05 V from that of the stack with no layer, for an unknown cause. So the zero of these shifts is unsure by about that much, and those from the blank were mostly more negative than the measured ones.", "threshold_shift_of_all_cells_V": {"mean": -0.443, "standard_error": 0.079, "cells": 128, "mean_from_the_stack_with_no_layer": -0.178}, "r2SCAN": {"vacuum_step_hafnia_less_silica_eV": -0.398, "slab_gap_eV": 2.732, "highest_filled_state_shares": {"O": 0.96, "Si": 0.0, "Hf": 0.04, "Ti": 0.0, "Sr": 0.0}, "lowest_empty_state_shares": {"O": 0.19, "Si": 0.01, "Hf": 0.02, "Ti": 0.78, "Sr": 0.0}, "threshold_shift_V": -1.025, "largest_force_left_eV_per_angstrom": 0.084, "dopants": {"Sr": {"effective_coordination_number": 6.6, "oxygen_bond_angstrom": 2.596, "share_of_its_oxygens_on_Si": 0.23, "share_of_its_oxygens_on_Hf": 0.62}, "Ti": {"effective_coordination_number": 4.18, "oxygen_bond_angstrom": 1.859, "share_of_its_oxygens_on_Si": 0.25, "share_of_its_oxygens_on_Hf": 0.58}}, "Si_O_Si_bridges": 43, "oxygens_on_one_Si": 10, "O_O_bonds": 0}, "structure_from_the_learned_potentials": {"cell_angstrom": [10.5, 10.5, 29.0], "elements": "O O Si O O O O O O Si Si O Si Si Si O O O Si O O O Si O O O Si Si O O Si O O O Si O Si O O Si O O O O O Si O Si O Si Si O O Si Si Si O O O O O Si O O O O Si Si O O O O Hf Hf O Hf O O Hf O Hf O O Hf Hf O Hf O Hf O O O O O O Hf O O O O O Hf O Hf O O Hf Hf O O Hf O O O O O O O O O Hf O O O O Hf O O Hf Hf Hf O O Hf O Hf Hf O O O O O Hf O O Ti O O Ti O O O O Ti O O O Ti O O Ti O O Ti Sr Sr", "tags": "1000010001111101010001000001111010010001110111011001110010010001001010101112121211112221212222111111221111212121222121221211221211112222222211221111111111111111111111", "positions_angstrom": [[5.473, 4.441, 10.168], [2.27, 1.735, 8.358], [4.449, 5.534, 6.16], [8.019, 7.15, 5.167], [8.524, 3.012, 6.392], [8.129, 4.124, 10.762], [5.318, 6.712, 5.419], [0.569, 9.319, 8.608], [6.514, 10.289, 7.658], [2.843, 0.755, 9.528], [2.407, 8.069, 11.834], [5.666, 8.439, 9.495], [0.92, 1.661, 11.539], [0.445, 9.969, 13.614], [6.81, 8.898, 8.475], [6.368, 1.469, 15.203], [5.598, 1.404, 5.795], [8.323, 9.048, 9.115], [6.651, 0.181, 6.06], [6.735, 7.722, 7.365], [9.37, 0.597, 7.811], [1.332, 10.361, 14.944], [8.494, 4.187, 7.504], [1.124, 5.967, 8.283], [9.398, 8.479, 6.858], [2.342, 7.92, 7.136], [1.857, 1.486, 6.77], [9.592, 3.859, 10.147], [4.138, 1.315, 10.319], [3.119, 7.003, 12.814], [5.523, 0.448, 14.277], [7.057, 4.287, 8.205], [8.824, 4.423, 14.026], [2.818, 5.676, 6.066], [5.484, 4.293, 8.55], [2.408, 4.83, 10.434], [4.62, 2.615, 6.292], [8.17, 0.663, 5.623], [8.886, 5.684, 7.088], [5.226, 8.741, 11.012], [1.602, 0.571, 10.565], [5.616, 7.438, 11.874], [1.88, 10.378, 6.538], [3.61, 8.983, 11.24], [10.293, 2.591, 10.851], [1.272, 5.88, 9.894], [4.791, 5.529, 7.755], [2.449, 4.205, 11.943], [5.962, 10.166, 11.266], [1.972, 9.331, 7.771], [1.638, 6.504, 6.816], [6.408, 2.303, 11.299], [0.282, 0.851, 12.777], [6.608, 3.906, 11.236], [9.27, 1.555, 6.488], [6.573, 7.714, 5.745], [10.356, 5.281, 10.443], [0.367, 1.914, 6.211], [4.869, 4.063, 5.56], [2.15, 2.618, 11.968], [4.868, 2.918, 7.894], [9.285, 6.987, 6.206], [3.149, 9.836, 8.763], [6.399, 4.782, 12.611], [9.59, 3.572, 8.532], [6.321, 9.27, 5.273], [5.304, 1.135, 11.438], [9.541, 9.507, 8.114], [1.334, 4.88, 12.929], [3.066, 2.214, 5.973], [1.57, 7.299, 10.642], [0.346, 6.641, 5.815], [6.298, 9.672, 17.894], [8.336, 1.866, 19.492], [0.2, 10.474, 17.771], [3.144, 0.676, 22.295], [5.17, 8.62, 19.073], [8.394, 9.768, 21.817], [4.889, 6.823, 19.702], [6.642, 7.363, 23.83], [9.306, 9.251, 18.723], [3.107, 0.881, 20.109], [0.573, 2.907, 18.933], [2.896, 1.343, 15.659], [10.143, 5.924, 22.307], [3.14, 4.55, 23.78], [8.397, 3.259, 23.403], [3.13, 3.349, 19.133], [4.895, 8.511, 23.401], [6.567, 5.93, 20.162], [1.395, 7.04, 22.014], [4.892, 1.795, 22.01], [4.894, 7.042, 22.012], [3.142, 9.8, 23.763], [6.559, 1.778, 20.312], [3.791, 4.362, 17.457], [0.471, 7.758, 15.673], [9.512, 9.31, 13.963], [1.825, 5.322, 17.856], [10.344, 5.716, 20.162], [10.142, 7.362, 23.829], [3.144, 5.923, 22.307], [0.572, 7.979, 18.174], [1.33, 1.123, 19.119], [10.034, 0.637, 20.08], [6.923, 4.098, 15.912], [6.643, 5.926, 22.304], [7.831, 8.761, 15.031], [10.148, 2.11, 23.823], [5.98, 8.329, 16.286], [8.394, 8.514, 23.402], [7.837, 1.887, 17.462], [8.399, 4.518, 21.824], [1.398, 1.794, 22.005], [1.389, 9.766, 21.816], [4.208, 10.497, 15.092], [6.646, 9.806, 23.773], [3.178, 8.183, 16.513], [4.899, 9.767, 21.817], [10.148, 4.552, 23.781], [1.42, 9.182, 16.702], [3.144, 2.106, 23.83], [7.691, 10.336, 19.162], [7.991, 6.862, 14.554], [4.889, 4.516, 21.824], [4.893, 3.259, 23.405], [5.493, 3.492, 18.26], [6.644, 4.553, 23.775], [1.497, 4.579, 19.71], [4.74, 2.021, 19.551], [8.499, 5.68, 19.421], [4.156, 2.804, 16.208], [8.392, 7.043, 22.012], [10.146, 0.675, 22.297], [6.644, 2.112, 23.826], [1.394, 8.51, 23.401], [6.644, 0.677, 22.298], [3.146, 7.36, 23.833], [10.143, 9.804, 23.772], [8.395, 1.794, 22.01], [3.338, 5.385, 15.685], [8.271, 9.372, 16.881], [1.396, 3.258, 23.403], [1.394, 4.514, 21.822], [5.306, 0.898, 17.948], [7.308, 5.098, 14.378], [3.809, 4.445, 12.769], [3.132, 5.941, 20.165], [4.778, 6.114, 12.867], [5.358, 6.385, 14.511], [4.798, 6.144, 17.742], [0.587, 5.25, 15.458], [8.306, 7.63, 18.979], [2.012, 4.548, 14.687], [9.407, 5.691, 17.491], [1.634, 2.841, 15.114], [6.518, 9.73, 13.937], [6.288, 2.527, 16.734], [8.441, 3.751, 19.057], [2.456, 0.621, 17.386], [0.458, 6.426, 17.058], [4.829, 1.189, 12.983], [1.265, 8.857, 12.699], [4.552, 7.142, 16.143], [9.483, 3.463, 16.343], [10.196, 6.594, 13.518]]}, "structure_after_r2SCAN": {"cell_angstrom": [10.5, 10.5, 29.0], "elements": "O O Si O O O O O O Si Si O Si Si Si O O O Si O O O Si O O O Si Si O O Si O O O Si O Si O O Si O O O O O Si O Si O Si Si O O Si Si Si O O O O O Si O O O O Si Si O O O O Hf Hf O Hf O O Hf O Hf O O Hf Hf O Hf O Hf O O O O O O Hf O O O O O Hf O Hf O O Hf Hf O O Hf O O O O O O O O O Hf O O O O Hf O O Hf Hf Hf O O Hf O Hf Hf O O O O O Hf O O Ti O O Ti O O O O Ti O O O Ti O O Ti O O Ti Sr Sr", "tags": "1000010001111101010001000001111010010001110111011001110010010001001010101112121211112221212222111111221111212121222121221211221211112222222211221111111111111111111111", "positions_angstrom": [[5.465, 4.442, 10.158], [2.27, 1.735, 8.358], [4.449, 5.534, 6.16], [8.019, 7.15, 5.167], [8.524, 3.012, 6.392], [8.099, 4.102, 10.757], [5.318, 6.712, 5.419], [0.569, 9.319, 8.608], [6.514, 10.289, 7.658], [2.821, 0.747, 9.54], [2.373, 8.004, 11.844], [5.664, 8.435, 9.493], [0.847, 1.594, 11.552], [0.304, 9.835, 13.571], [6.81, 8.898, 8.475], [6.235, 1.185, 15.338], [5.598, 1.404, 5.795], [8.321, 9.051, 9.108], [6.651, 0.181, 6.06], [6.735, 7.722, 7.365], [9.37, 0.597, 7.811], [1.167, 10.212, 14.914], [8.494, 4.187, 7.504], [1.124, 5.967, 8.283], [9.398, 8.479, 6.858], [2.342, 7.92, 7.136], [1.857, 1.486, 6.77], [9.56, 3.841, 10.152], [4.092, 1.302, 10.366], [3.087, 6.951, 12.831], [5.406, 0.281, 14.286], [7.057, 4.287, 8.205], [8.696, 4.27, 14.046], [2.818, 5.676, 6.066], [5.484, 4.293, 8.55], [2.288, 4.672, 10.396], [4.62, 2.615, 6.292], [8.17, 0.663, 5.623], [8.886, 5.684, 7.088], [5.19, 8.698, 11.016], [1.555, 0.558, 10.54], [5.579, 7.38, 11.859], [1.88, 10.378, 6.538], [3.569, 8.936, 11.249], [10.261, 2.575, 10.86], [1.241, 5.817, 9.89], [4.791, 5.529, 7.755], [2.401, 4.115, 11.931], [5.917, 10.13, 11.273], [1.972, 9.331, 7.771], [1.638, 6.504, 6.816], [6.383, 2.275, 11.25], [0.157, 0.718, 12.718], [6.577, 3.876, 11.234], [9.27, 1.555, 6.488], [6.573, 7.714, 5.745], [10.299, 5.281, 10.436], [0.367, 1.914, 6.211], [4.869, 4.063, 5.56], [2.067, 2.53, 12.071], [4.868, 2.918, 7.894], [9.285, 6.987, 6.206], [3.149, 9.836, 8.763], [6.371, 4.724, 12.617], [9.59, 3.572, 8.532], [6.321, 9.27, 5.273], [5.288, 1.109, 11.459], [9.541, 9.507, 8.114], [1.32, 4.812, 12.938], [3.066, 2.214, 5.973], [1.604, 7.216, 10.623], [0.346, 6.641, 5.815], [6.284, 9.395, 18.02], [8.287, 1.867, 19.535], [0.089, 10.347, 17.694], [3.065, 0.1, 22.212], [5.088, 8.28, 19.083], [8.314, 9.192, 21.733], [4.776, 6.477, 19.673], [6.563, 6.786, 23.746], [9.258, 9.178, 18.776], [3.042, 0.49, 20.071], [0.132, 2.588, 19.132], [2.738, 1.164, 15.617], [10.064, 5.347, 22.223], [3.06, 3.973, 23.696], [8.318, 2.683, 23.319], [2.718, 2.792, 18.919], [4.816, 7.934, 23.317], [6.457, 5.592, 20.084], [1.316, 6.464, 21.93], [4.813, 1.218, 21.926], [4.815, 6.466, 21.928], [3.062, 9.224, 23.68], [6.487, 1.806, 20.283], [3.555, 4.098, 17.434], [0.343, 7.609, 15.648], [9.38, 9.152, 13.918], [1.563, 5.001, 17.802], [10.196, 5.383, 20.095], [10.063, 6.786, 23.746], [3.065, 5.347, 22.223], [0.474, 7.828, 18.165], [1.304, 0.932, 19.08], [10.07, 0.21, 20.064], [6.769, 3.881, 15.915], [6.564, 5.35, 22.22], [7.702, 8.619, 15.068], [10.068, 1.533, 23.739], [5.877, 8.165, 16.322], [8.315, 7.937, 23.318], [7.727, 1.741, 17.509], [8.32, 3.942, 21.74], [1.319, 1.217, 21.921], [1.31, 9.189, 21.732], [3.994, 10.331, 14.913], [6.567, 9.229, 23.689], [3.041, 7.964, 16.488], [4.82, 9.19, 21.734], [10.069, 3.976, 23.697], [1.307, 9.025, 16.674], [3.065, 1.53, 23.746], [7.636, 10.28, 19.237], [7.871, 6.714, 14.613], [4.81, 3.94, 21.74], [4.814, 2.683, 23.321], [5.213, 3.267, 18.293], [6.565, 3.976, 23.691], [1.281, 4.214, 19.645], [4.638, 1.761, 19.588], [8.37, 5.636, 19.313], [4.02, 2.578, 16.178], [8.313, 6.466, 21.928], [10.066, 0.098, 22.213], [6.564, 1.536, 23.742], [1.315, 7.933, 23.317], [6.564, 0.1, 22.214], [3.067, 6.784, 23.749], [10.064, 9.227, 23.688], [8.316, 1.217, 21.926], [3.158, 5.136, 15.662], [8.169, 9.249, 16.895], [1.317, 2.682, 23.319], [1.315, 3.938, 21.738], [5.258, 0.624, 18.043], [7.186, 4.943, 14.43], [3.84, 4.386, 12.564], [3.072, 5.385, 20.05], [4.723, 6.05, 12.846], [5.232, 6.221, 14.538], [4.626, 5.874, 17.699], [0.356, 5.128, 15.425], [8.064, 7.603, 18.975], [1.777, 4.381, 14.74], [9.202, 5.692, 17.404], [1.418, 2.68, 15.244], [6.381, 9.546, 13.936], [6.161, 2.304, 16.806], [8.216, 3.722, 18.874], [2.392, 0.364, 17.33], [0.31, 6.301, 17.031], [4.885, 1.188, 13.015], [1.17, 8.75, 12.661], [4.462, 6.972, 16.168], [9.306, 3.337, 16.409], [10.034, 6.477, 13.486]]}, "run_times": ["melt and quench of 2 cells with the learned potential PET-MAD, 64 runs (166 atoms): 2,059 to 6,243 s each on 4 vCPUs (AMD EPYC, Intel Xeon).", "r²SCAN relaxation, 128 runs (166 atoms): 95 to 902 s each on 16 vCPUs (AMD EPYC, Intel Xeon).", "HSE06 single point, 4 runs (166 atoms): 474 to 616 s each on 16 vCPUs (AMD EPYC)."]}